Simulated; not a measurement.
{"formula": "SrSbAs", "space_group": "P2_1/m", "property": "electric field gradients and quadrupole couplings", "method": {"name": "r²SCAN+rVV10", "program": "dft", "known_error": "In our tests on 74 crystals, 83 quadrupole couplings of various elements lay typically 10% from the measured ones, and within 25% four times in five, though small ones can be far off."}, "notes": ["The gradients are for atoms at rest. Vzz is the tensor's principal value of largest size. A coupling is the size of eQVzz/h, for the isotope's tabulated quadrupole moment Q (Stone, IAEA, INDC(NDS)-0833, 2021).", "Spin–orbit coupling is left out, which can move the gradients at and beside Sb. In our tests it moved some heavy elements' by next to nothing, and Bi's in Bi₂Se₃ by over half."], "caution": "Some of these results are doubtful; see the notes after them.", "values": {"sites": {"Sr": {"Vzz_1e21_V_per_m2": -0.55, "asymmetry": 0.1, "isotope": "87Sr", "quadrupole_coupling_size_MHz": 4.09, "highest_NQR_line_MHz": 0.681}, "Sb": {"Vzz_1e21_V_per_m2": -39.6, "asymmetry": 0.12, "isotope": "121Sb", "quadrupole_coupling_size_MHz": 520, "highest_NQR_line_MHz": 155}, "As": {"Vzz_1e21_V_per_m2": 24.3, "asymmetry": 0.81, "Vzz_axis": "along b", "isotope": "75As", "quadrupole_coupling_size_MHz": 183, "highest_NQR_line_MHz": 101}}}, "structure": {"cell": {"a": 4.493, "b": 4.236, "c": 9.226, "beta": 102.56}, "sites": [["Sr", "2e", 0.0885, 0.25, 0.1992], ["Sb", "2e", 0.7122, 0.25, 0.4875], ["As", "2e", 0.4668, 0.25, 0.9217]], "relaxed_in": "r²SCAN+rVV10", "starting_structure": "a calculated one, made by putting other elements into a structure from the Materials Project or the Crystallography Open Database and relaxing it with the learned potential PET-OMat"}, "ground_state": {"method": "r²SCAN+rVV10", "program": "dft", "energy_above_hull_meV_per_atom": 0, "magnetic_order": "none"}, "notes_on_the_results": {"notes": ["By Löwdin's projections, As's p orbital along the axis of Vzz holds 0.92 electrons, and the two across it 1.31 each on average. These counts move charge from anions to cations, so they compare only between sites with like neighbours, and to about 0.03 electron. In our tests such counts followed large changes of a gradient, but not always those of about 10%.", "At Sr and Sb, a coarser mesh of k-points may change the gradient by up to a quarter, or by 0.04 × 10²¹ V/m² where it is small.", "Where the asymmetry is near 1, Vzz's sign and axis say little."]}, "run_times": {"this_property": ["r²SCAN+rVV10 single point with electric field gradients, 2 runs (6 atoms): 13 s (1,120 k-points) and 22 s (2,310 k-points) on 16 vCPUs (AMD EPYC).", "r²SCAN+rVV10 single point (6 atoms, 528 k-points): 12 s on 16 vCPUs (AMD EPYC).", "Together these used 13 vCPU-minutes."]}}